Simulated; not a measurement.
{"formula": "MgCuAl2", "space_group": "Cmcm", "property": "vacancy", "of": {"defect": "Al vacancy", "charge": 0}, "method": {"name": "r²SCAN supercell, relaxed in a fixed cell", "program": "dft", "known_error": "In 25 pure metals the vacancy's energy was 0.3 eV from the measured one on average and up to 1.1 eV off; no alloy or metallic compound was checked, and of magnetic compounds only two oxides, whose O vacancies were 0.3 and 0.9 eV too high."}, "notes": ["It is in a supercell of 64 atoms that repeats every 10.6 Å.", "In the compound the chemical potential of Al is at most its element's, and wherever it is lower, the vacancy costs less by as much."], "caution": "Some of these results are doubtful; see the notes after them.", "values": {"formation_energy_with_its_atom_put_in_its_element_eV": 1.63, "the_same_with_no_atom_moved_eV": 1.76, "element_as": "fcc Al (space group Fm-3m)", "change_of_net_moment_muB": 0.0}, "structure": {"cell": {"a": 3.989, "b": 9.224, "c": 7.052}, "sites": [["Mg", "4c", 0, 0.0653, 0.25], ["Cu", "4c", 0, 0.7807, 0.25], ["Al", "8f", 0, 0.3548, 0.0554]], "relaxed_in": "r²SCAN", "starting_structure": "a measured one from the Crystallography Open Database"}, "ground_state": {"method": "r²SCAN", "program": "dft", "energy_above_hull_meV_per_atom": 0, "magnetic_order": "none"}, "notes_on_the_results": {"notes": ["The energy with no atom moved is rough, since it adds the gain by relaxing as found on the relaxation's coarser k-points.", "Relaxing moves the nearest atoms: 3 Cu by 0.01 Å inwards on average; 4 Al by between 0.06 Å inwards and 0.11 Å outwards.", "The final run's finer k-points raised the vacancy's energy by 0.23 eV, which is included. A learned potential (PET-OMat) gave DFT its first guess, and found no other low minimum by pushing the atoms around this vacancy."]}, "run_times": {"this_property": ["The learned potential PET-OMat, relaxations of a supercell with a vacancy (63 atoms, 1 defect position): 23 s on 16 vCPUs (Intel Xeon).", "r²SCAN relaxation in a fixed cell, 2 runs (16 k-points, 4 steps): 31 s (64 atoms) and 40 s (63 atoms) on 16 vCPUs (AMD EPYC).", "r²SCAN single point, 4 runs (63 atoms): from 26 s (16 k-points) to 97 s (128 k-points) on 16 vCPUs (AMD EPYC), summing to 3.5 min.", "r²SCAN single point, 2 runs (8 atoms): 6 s (128 k-points) and 22 s (1,024 k-points) on 4 vCPUs (AMD EPYC).", "Together these used 83 vCPU-minutes.", "Its runs, timed or not, include those on the perfect crystal, but not any shared ones behind its element's energy."]}}